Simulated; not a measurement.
{"formula": "AgCuTiTe3", "space_group": "C2/m", "property": "surface energy and band edges", "of": {"face": "(2 0 -1)", "termination": "Te, with Te at 0.47 Å and TiTe at 0.84 Å beneath it as cut"}, "method": {"name": "r²SCAN+rVV10 on a slab, with HSE06 for the band edges that are marked so", "program": "dft", "known_error": "In our tests on ten faces, ionisation energies were on average 0.4 eV off in HSE06 and 0.8 in r²SCAN, and up to 1.1 and 1.7 too low (MgO), and seven faces' affinities 0.3 and 0.4 eV off on average, and up to 0.9 and 1.2; the surface energy is untested."}, "notes": ["The cut breaks 4.1 Ti–Te (3.06 Å) bonds per nm², for the two new faces together.", "The slab is bare and stoichiometric. A learned potential (PET-OMat) chose its cut and starting positions, from which r²SCAN+rVV10 relaxed it, with its middle held. A reconstruction may have been missed.", "The values leave out spin–orbit coupling.", "The remaining notes are on the crystal's structure and ground state.", "r²SCAN+rVV10 puts Cu's and Ag's filled d levels too high, so such a compound's gap is typically 0.6 to 1.1 eV too narrow, and can close."], "values": {"surface_energy_J_per_m2": 0.26, "ionisation_energy_eV": 4.9, "electron_affinity_eV": 4.76, "ionisation_energy_hse06_eV": 5.08, "electron_affinity_hse06_eV": 4.54, "gap_at_face_eV": 0.14, "tensile_surface_stress_averaged_over_directions_N_per_m": 0.6, "outer_atoms_move_out_from_slab_middle_A": {"Te": 0.02}}, "structure": {"cell": {"a": 20.489, "b": 4.057, "c": 7.108, "beta": 94.46}, "sites": [["Ag", "4i", 0.0394, 0, 0.172], ["Cu", "4i", 0.283, 0, 0.5709], ["Ti", "4i", 0.3513, 0, 0.9276], ["Te", "4i", 0.0981, 0, 0.8376], ["Te", "4i", 0.2461, 0, 0.2107], ["Te", "4i", 0.4094, 0, 0.606]], "relaxed_in": "r²SCAN+rVV10", "starting_structure": "a calculated one, made by putting other elements into a structure from the Materials Project or the Crystallography Open Database and relaxing it with the learned potential PET-OMat", "slab": {"atoms": 36, "thickness_A": 18.1, "surface_cell": {"a": 4.06, "b": 12.18, "gamma": 80.4}}}, "ground_state": {"method": "r²SCAN+rVV10", "program": "dft", "energy_above_hull_meV_per_atom": 37, "magnetic_order": "none"}, "run_times": {"this_property": ["The learned potential PET-OMat, first guess at the structure, which DFT may not use (12 atoms): 8 s on 4 vCPUs (AMD EPYC).", "The learned potential PET-OMat, screening and relaxations of candidate slabs, 3 runs (at most 128 atoms): from 44 s (1 face) to 3.3 min (15 faces) on 16 vCPUs (Intel Xeon), summing to 5.1 min.", "r²SCAN+rVV10 relaxation in a fixed cell, 7 runs (cell with vacuum): from 34 s (36 atoms, 12 k-points, 5 steps) to 4.3 min (108 atoms, 8 k-points, 5 steps) on 16 vCPUs, summing to 15 min.", "r²SCAN+rVV10 single point, 12 runs: from 14 s (12 atoms, 136 k-points) to 3.9 min (108 atoms, 24 k-points, cell with vacuum) on 16 vCPUs, summing to 10 min.", "r²SCAN+rVV10 single point (24 atoms, 8 k-points, cell with vacuum): 76 s on 4 vCPUs (Intel Xeon).", "r²SCAN+rVV10 single point with band energies, 3 runs (cell with vacuum): from 73 s (36 atoms, 21 k-points, bands at 24 k-points) to 11 min (108 atoms, 24 k-points, bands at 11 k-points) on 16 vCPUs, summing to 14 min.", "r²SCAN+rVV10 single point with band energies, 2 runs (12 atoms, bands at 1 k-point): 8 s (64 k-points) and 10 s (80 k-points) on 4 vCPUs (AMD EPYC).", "HSE06 single point with band energies (12 atoms, 64 k-points, bands at 6 k-points): 42 s on 16 vCPUs (AMD EPYC).", "HSE06 single point (12 atoms, 64 k-points): 2.3 min on 16 vCPUs (AMD EPYC).", "HSE06 single point with band energies, 2 runs (12 atoms, 64 k-points): 42 s (bands at 14 k-points) and 47 s (bands at 15 k-points) on 16 vCPUs (AMD EPYC).", "HSE06 single point, 3 runs (cell with vacuum): from 63 s (24 atoms, 8 k-points) to 7.1 min (72 atoms, 3 k-points) on 16 vCPUs, summing to 9.5 min.", "Together these used 16 vCPU-hours.", "These runs were for 3 cuts of its faces together."]}}